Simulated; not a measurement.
{"formula": "HfGeCl6", "space_group": "P-31c", "property": "band gap", "method": {"name": "HSE06, without phonons or spin–orbit coupling, but for the values that name the coupling", "program": "dft"}, "notes": ["HSE06's band edges were sought on its k-mesh, at points where the ground state's bands lie at or near their edges, and where its own levels pointed to a narrower gap. So a place that symmetry doesn't fix is usually taken from those bands, and is only rough.", "The change that spin–orbit coupling makes to the gap is from HSE06 made self-consistent with it.", "Coordinates of k are in the reciprocal axes of the conventional cell."], "values": {"band_gap_eV": 4.3, "gap_type": "indirect, but nearly direct", "valence_top_at": "near k = (0.13, 0.07, 0.08)", "conduction_bottom_at": "near k = (0.2, 0.2, 0.47)", "least_direct_gap_eV": 4.32, "least_direct_gap_at": "near k = (0.2, 0.2, 0.47)", "band_gap_with_spin_orbit_eV": 4.23, "least_direct_gap_with_spin_orbit_eV": 4.25}, "structure": {"cell": {"a": 6.539, "c": 11.545}, "sites": [["Hf", "2c", "1/3", "2/3", 0.25], ["Ge", "2a", 0, 0, 0.25], ["Cl", "12i", 0.0299, 0.3551, 0.1279]], "relaxed_in": "r²SCAN+rVV10", "starting_structure": "a guess, made by putting other elements into another crystal's structure, and relaxing or resizing it with learned potentials"}, "ground_state": {"method": "r²SCAN+rVV10", "program": "dft", "energy_above_hull_meV_per_atom": 0, "band_gap_eV": 3.56, "band_gap_with_spin_orbit_eV": 3.47, "magnetic_order": "none"}, "notes_on_the_results": {"notes": ["At their nearest, the two edges' k-points lie 0.29 Å⁻¹ apart."], "on_the_method": {"known_error": "In our tests on ten ionic halides to which it gave 4 to 6 eV, HSE06 was 1.1 to 2.6 eV narrower than the measured band gap."}}, "run_times": {"this_property": ["HSE06 single point with band energies, 2 runs (16 atoms): 20 s (12 k-points, bands at 3 k-points) and 68 s (18 k-points, bands at 5 k-points) on 16 vCPUs.", "HSE06+SOC single point with band energies (16 atoms, 12 k-points, bands at 3 k-points): 2.6 min on 32 vCPUs (Intel Xeon).", "Together these used 1.8 vCPU-hours."]}}